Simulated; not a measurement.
{"formula": "C14H11N5", "space_group": "P-1", "property": "Bader charges", "method": {"name": "r²SCAN+rVV10, with Bader's analysis of the density", "program": "our DFT code", "known_error": "In our tests on over 100 crystals, our DFT code's and VASP's mean charges of an element differed by 0.01 e in the median, and by about 0.3 e at most, in perchlorates, where our DFT code's match a calculation with all the electrons."}, "notes": ["Sites are numbered by element in the order of the structure's list, and are given only where an element's atoms differ by 0.05 e or more.", "A Bader charge is not an oxidation state: in a salt it's usually smaller, and in an alloy it also counts how the atoms share the space.", "Our own script averages the atoms' charges, and gives any maximum of the density on a bond between two like atoms of a non-metal or metalloid to those atoms.", "The remaining notes are on the crystal's structure and ground state.", "In a crystal of molecules, the gap in r²SCAN+rVV10 was typically 35 to 45% narrower than by G₀W₀ in our tests."], "structure": {"cell": {"a": 7.842, "b": 8.433, "c": 9.457, "alpha": 107.97, "beta": 105.88, "gamma": 94.15}, "sites": [["C", "2i", 0.0426, 0.4356, 0.2625], ["C", "2i", 0.0544, 0.3045, 0.1357], ["C", "2i", 0.055, 0.8762, 0.1445], ["C", "2i", 0.0728, 0.7388, 0.012], ["C", "2i", 0.0966, 0.4719, 0.755], ["C", "2i", 0.1042, 0.9545, 0.7018], ["C", "2i", 0.1105, 0.0796, 0.8435], ["C", "2i", 0.1919, 0.0811, 0.3881], ["C", "2i", 0.214, 0.6441, 0.0291], ["C", "2i", 0.2246, 0.512, 0.9006], ["C", "2i", 0.347, 0.6686, 0.1745], ["C", "2i", 0.3472, 0.832, 0.5937], ["C", "2i", 0.3802, 0.0505, 0.8551], ["C", "2i", 0.4341, 0.6956, 0.6448], ["H", "2i", 0.1049, 0.368, 0.6564], ["H", "2i", 0.1433, 0.4648, 0.3757], ["H", "2i", 0.164, 0.234, 0.1498], ["H", "2i", 0.2334, 0.7791, 0.4868], ["H", "2i", 0.3168, 0.1476, 0.4795], ["H", "2i", 0.3317, 0.4389, 0.9167], ["H", "2i", 0.3355, 0.604, 0.6534], ["H", "2i", 0.4432, 0.9147, 0.5722], ["H", "2i", 0.4968, 0.6293, 0.5593], ["H", "2i", 0.4631, 0.2504, 0.2409], ["H", "2i", 0.475, 0.9381, 0.1087], ["N", "2i", 0.0422, 0.1288, 0.4158], ["N", "2i", 0.205, 0.9611, 0.2624], ["N", "2i", 0.2789, 0.9392, 0.7121], ["N", "2i", 0.2865, 0.1371, 0.9382], ["N", "2i", 0.4622, 0.6732, 0.2836]], "relaxed_in": "r²SCAN+rVV10", "starting_structure": "a measured one from the Crystallography Open Database"}, "values": {"mean_charges_e": {"C": 0.4, "H": 0.08, "N": -1.29}, "charges_of_unlike_sites_e": {"C1": -0.03, "C2": -0.02, "C3": 0.58, "C4": 0.01, "C5": -0.04, "C6": 1.07, "C7": 0.46, "C8": 1.14, "C9": 0.07, "C10": -0.01, "C11": 0.95, "C12": 0.36, "C13": 1.09, "C14": -0.03, "H1": 0.11, "H2": 0.07, "H3": 0.1, "H4": 0.06, "H5": 0.11, "H6": 0.1, "H7": 0.02, "H8": 0.06, "H9": 0.04, "H10": 0.04, "H11": 0.13, "N1": -1.3, "N2": -1.29, "N3": -1.34, "N4": -1.23, "N5": -1.29}, "mean_basin_volumes_Å3": {"C": 9.3, "H": 6.2, "N": 16.4}}, "ground_state": {"method": "r²SCAN+rVV10", "program": "our DFT code", "energy_above_hull_meV_per_atom": 215, "magnetic_order": "none"}, "notes_on_the_results": {"notes": ["The remaining notes are on the crystal's structure and ground state.", "Its volume ends 5% smaller than in the measured structure from which it began. The calculation leaves out thermal and zero-point expansion."]}, "run_times": {"this_property": ["Our DFT code, r²SCAN+rVV10 single point with Bader charges (60 atoms, 96 k-points): 26 s on 16 vCPUs (AMD EPYC)."]}}